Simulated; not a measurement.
{"formula": "BaZnIn3", "space_group": "I-4m2", "property": "orbital make-up of the electronic states", "method": {"name": "r²SCAN, with Löwdin's projections of the states", "program": "our DFT code", "known_error": "In our tests on 61 crystals, our DFT code and VASP agreed within 0.05 eV on a centre and 1 point on a share nine times in ten, but another choice of orbitals often changes a share by 10 to 60% of itself, and typically moves a centre by 0.1 eV, or by 0.3 for an early metal's d and 0.7 for a metal's p."}, "notes": ["Our DFT code projects the states on free atoms' orbitals, made orthogonal by Löwdin's method, and our own script averages over energy, so counts and shares are approximate.", "A shell's centre is the mean energy of the middle 80% of its filled states, over all its element's atoms, and its marks are the means around their 10% and 90% points. Its count includes its share of the bonds, so a formally empty shell has one too.", "In our tests against measurement (in arXiv:1505.05245 and arXiv:2007.11150), r²SCAN put the d states of Zn and Cd 1.6 to 3.2 eV too high.", "Energies are from the Fermi level, and states are counted down to −17 eV. A shell may have gaps between its marks, so its centre is a mean and needn't be a level. Weight in a distant band can pull a mark far out, and the centre too.", "Densities of states are of both spins, and are converged to about 5%, except beside narrow peaks and in dips. Those at the Fermi level are averaged over about 0.1 eV, so beside a steep edge they take in its tail.", "The rest of the states lies in shells that aren't named, such as most elements' outer s, or in no orbital, as between the atoms. Most metals' empty p shells aren't projected on, so their neighbours' counts and shares take in part of that weight.", "The empty d shell of Ba is projected on for the shares, and not for the counts.", "The d shell of Ba is wide enough to take in part of the neighbours' states, so its weight at the Fermi level can be too high.", "These states are calculated without spin–orbit coupling, which would split Ba 5p and In 5p."], "caution": "The crystal's structure or ground state is in some doubt; see the notes after the results.", "structure": {"cell": {"a": 4.83, "c": 12.011}, "sites": [["Ba", "2a", 0, 0, 0], ["Zn", "2c", 0, 0.5, 0.25], ["In", "2d", 0, 0.5, 0.75], ["In", "4e", 0, 0, 0.3802]], "relaxed_in": "r²SCAN", "starting_structure": "a calculated one from the Open Quantum Materials Database"}, "values": {"filled_shells": {"Ba 5p": {"electrons_per_atom": 6.0, "centre_eV": -13.94, "lower_mark_eV": -14.1, "upper_mark_eV": -13.6}, "Zn 3d": {"electrons_per_atom": 10.0, "centre_eV": -7.32, "lower_mark_eV": -7.5, "upper_mark_eV": -7.1}, "In 5s": {"electrons_per_atom": 1.2, "centre_eV": -5.79, "lower_mark_eV": -8.2, "upper_mark_eV": -2.3}, "In 5p": {"electrons_per_atom": 2.6, "centre_eV": -2.58, "lower_mark_eV": -7.1, "upper_mark_eV": -0.5}}, "states_at_the_fermi_level_per_eV_per_atom": 0.35, "mean_states_per_eV_per_atom_in_ranges_from_the_fermi_level": {"−1.5 to 0 eV": 0.49, "−0.3 to 0 eV": 0.38, "0 to 0.3 eV": 0.32, "0 to 1.5 eV": 0.33}, "shares_at_the_fermi_level_percent": {"In 5p": 62, "Ba 5d": 20, "In 5s": 5, "the rest": 12}, "states_at_the_fermi_level_per_eV_per_atom_of_its_element": {"Ba 5d": 0.36, "Zn 3d": 0.008, "In 5s": 0.031, "In 5p": 0.36}}, "ground_state": {"method": "r²SCAN", "program": "our DFT code", "energy_above_hull_meV_per_atom": 41, "magnetic_order": "none"}, "notes_on_the_results": {"notes": ["Within 1.5 eV of the Fermi level the density of states, per eV and atom and averaged over about 0.1 eV, is highest (0.70) at −1.05 eV. It stays above half of that from −1.88 to +0.08 eV, which reaches beyond those 1.5 eV. Within 1.5 eV of the Fermi level it is lowest (0.16) at +0.80 eV.", "The remaining notes are on the crystal's structure and ground state.", "The crystal lies 41 meV per atom above another structure of this formula, one from the Materials Project in space group I4mm."]}, "run_times": {"this_property": ["Our DFT code, r²SCAN single point with density of states, 2 runs (5 atoms, 8×8×8 k-mesh, 15×15×15 k-mesh for the density of states): 1.7 to 1.8 min each on 4 vCPUs (Intel Xeon).", "Of these, the runs added for the analysis of the shells (methods run: r²SCAN) used 7.1 vCPU-minutes.", "Of these, the runs added for the analysis of the Fermi level (methods run: r²SCAN) used 6.9 vCPU-minutes.", "A calculation may also rest on runs that weren't added for it."]}}